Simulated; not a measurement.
{"formula": "Cs5BiO", "space_group": "Immm", "property": "band gap under pressure", "method": {"name": "r²SCAN+rVV10, from cells of slightly less and more volume with the shape and atoms relaxed, at 0 K", "program": "dft", "known_error": "In our tests of r²SCAN on nine mostly stiff crystals without moments, the gap's dE/d ln V was on average 1.0 eV from the measured one and its dE/dP 7 meV per GPa, though a soft crystal's error per GPa can be many times that."}, "notes": ["The remaining notes are on the crystal's structure and ground state.", "The ground state's two gaps alone don't show whether spin–orbit coupling has inverted the bands.", "Without spin–orbit coupling, the gap in r²SCAN+rVV10 of a compound of Pb, Bi or Po can be far wider than the real one, as it is in PbTe and Bi₂Te₃.", "With spin–orbit coupling a gap in r²SCAN+rVV10 is usually too narrow, unless the bands are inverted, so it needn't be nearer the real one than the gap without."], "caution": "Some of these results are doubtful; see the notes after them.", "structure": {"cell": {"a": 6.32, "b": 8.106, "c": 11.704}, "sites": [["Cs", "2a", 0, 0, 0], ["Cs", "8l", 0, 0.2506, 0.345], ["Bi", "2d", 0.5, 0, 0.5], ["O", "2b", 0, 0.5, 0.5]], "relaxed_in": "r²SCAN+rVV10", "starting_structure": "a calculated one from the Alexandria database"}, "values": {"gap_slope_with_pressure_meV_per_GPa": 294, "gap_slope_with_log_volume_eV": -3.1, "least_direct_gap_slope_with_log_volume_eV": -2.49, "hydrostatic_bulk_modulus_GPa": 10.6}, "ground_state": {"method": "r²SCAN+rVV10", "program": "dft", "energy_above_hull_meV_per_atom": 6, "band_gap_eV": 0.46, "band_gap_with_spin_orbit_eV": 0.21, "magnetic_order": "none"}, "notes_on_the_results": {"notes": ["With 2% less and more volume (steps of 0.02 in ln V), and the shape and atoms relaxed, the pressure changes by +0.22 and −0.20 GPa, which is a bulk modulus of 10.6 GPa. Each 1% of volume changes a by 0.13%, b by 0.26% and c by 0.62%.", "The r²SCAN+rVV10 gap changes by +64 meV when squeezed and by −60 meV when stretched, so dE/d ln V is −3.10 eV and dE/dP is 293.8 meV per GPa.", "The least direct gap changes by +51 meV when squeezed and by −49 meV when stretched, so its dE/d ln V is −2.49 eV and its dE/dP is 236.3 meV per GPa.", "Its elastic constants didn't settle whether the structure is mechanically stable, and these results are for it with its symmetry kept.", "Spin–orbit coupling more than halves the gap in r²SCAN+rVV10, so these values, which leave it out, may be far off.", "The remaining notes are on the crystal's structure and ground state.", "The crystal's strongest bonds, judged by their lengths, formed layers before its relaxation, and now form a three-dimensional network."]}, "run_times": {"this_property": ["r²SCAN+rVV10 relaxation in a fixed cell, 6 runs (7 atoms, 144 k-points): from 3 s (1 step) to 11 s (4 steps) on 16 vCPUs, summing to 46 s.", "r²SCAN+rVV10 single point with band energies, 3 runs (7 atoms, bands at 37 k-points): from 14 s (72 k-points) to 37 s (75 k-points) on 4 vCPUs (Intel Xeon), summing to 72 s.", "Together these used 17 vCPU-minutes."]}}